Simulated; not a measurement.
{"formula": "La4As3", "space_group": "I-43d", "property": "optical response and colour of a metal", "method": {"name": "r²SCAN+rVV10", "program": "dft", "known_error": "In our tests on 21 metals, its reflectance near 633 nm missed the measured one by 4 percentage points in the median, but by 19 to 28 in copper, TiN and AuAl₂, and in an earlier test by 38 in VN."}, "notes": ["The spectrum is that of independent particles, without local fields or spin–orbit coupling. The free electrons' damping isn't calculated, but taken as 0.1 eV. The transitions between bands are smeared by 0.1 eV, and their lifetimes, which would smooth peaks and dips, are left out.", "A reflectance is a flat surface's at normal incidence, and the colour is that of its mirror reflection in daylight. They and ε are means over polarisations. The film is free-standing and has that mean ε, and the sunlight is AM1.5G. The sphere is far smaller than the wavelength, and a value for a range is a mean over photon energy. The dip is the lowest clear local minimum from 390 to 750 nm, and its place is only rough.", "r²SCAN+rVV10 misplaces the f levels of La, so the transitions from or to them are unreliable.", "The lowest plasmon is taken as the first energy at which ε₁ rises through zero with an ε₂ under 2, or under 5 if that zero is sharp. The strongest peak of energy loss can lie far higher. Over 8 eV ε₁ often grazes zero, so the plasmon can be many eV wide, and another zero could have counted. Its energy hasn't been tested against measurement."], "values": {"unscreened_plasma_energy_of_free_electrons_eV": 2.2, "lowest_plasmon_eV": 11.56, "interband_onset_eV": null, "reflectance_percent": {"450 nm": 33, "550 nm": 27, "633 nm": 33, "650 nm": 34}, "permittivity_at_633_nm": {"ε1": 2.3, "ε2": 7.6}, "dip_in_reflectance": {"wavelength_nm": 540, "reflectance_percent": 27}, "interband_ε2": {"0.5 eV": 39, "0.75 eV": 19, "1 eV": 19, "1.25 eV": 17, "1.5 eV": 13, "2 eV": 7.3, "3 eV": 9.3, "5 eV": 9.7}, "colour_CIELAB": {"L*": 60, "a*": 7, "b*": -5, "C*": 9}, "sunlight_absorbed_by_an_opaque_piece_percent": 57, "daylight_through_a_10_nm_film_percent": 53, "absorption_of_a_small_sphere_in_water_um2_per_um3": {"400 to 700 nm": 14, "700 to 1350 nm": 10}, "mean_interband_ε2_from_800_to_2500_nm": 19}, "structure": {"cell": {"a": 9.18}, "sites": [["La", "16c", 0.0678, 0.0678, 0.0678], ["As", "12a", 0.375, 0, 0.25]], "relaxed_in": "r²SCAN+rVV10", "starting_structure": "a calculated one from the Materials Project"}, "ground_state": {"method": "r²SCAN+rVV10", "program": "dft", "energy_above_hull_meV_per_atom": 21, "magnetic_order": "none"}, "notes_on_the_results": {"notes": ["The DFT code found the electrons' ground state again for the spectrum, with its own PAW datasets, at the structure that an earlier build had relaxed. The spectrum's ε₁ includes, at each photon energy, the part from the empty bands above those that are summed, and from the atoms' cores where their datasets allow that.", "The mean ε₁ first rises through zero at 0.94 eV, but with an ε₂ of 20 that is too damped to count as a plasmon. The lowest zero that is sharp, or has little loss, is the plasmon at 11.56 eV.", "Up to 8 eV, the mean ε₂ of the transitions between bands has a local peak of 14 at 4.0 eV. It is already over 1 at 0.3 eV, the lowest energy that is looked at, so no onset is given. A clear window, in which it stays under 1 just above the plasmon, is looked for only where the plasmon lies under 5 eV.", "Between 0.5 and 5 eV, a small sphere of it in water absorbs with its most prominent peak at 1.68 eV, where its cross-section for each volume is 18 μm² per μm³ and ε is −0.32 + 8.6i. By 5 eV that cross-section has risen further, to 53. The sphere's plasmon needs ε₁ near −3.5 and a small ε₂.", "ε₁ only grazes zero at the plasmon of 11.56 eV, so a small change in ε₁ would remove that crossing. At energies just above the plasmon it stays under 0.04, and it turns negative again at 11.80 eV. Its widest positive stretch after that is from 14.03 eV to 21.77 eV."]}, "run_times": {"this_property": ["r²SCAN+rVV10 single point with independent-particle optics (14 atoms, 6×6×6 k-mesh, 205 empty bands, k·p interpolation between the k-points): 56 s on 16 vCPUs (Intel Xeon)."]}}